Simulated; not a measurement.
{"series": "The ions of VOₙCl, in the gas", "what_changes": "the number of O ligands, n", "about": "These values are gathered from the members' own records, and the series may have further members that aren't given here. A pair of members is compared in the methods that have both. The methods disagree on it if two put it in opposite orders, each by more than any stated margin, and it's otherwise too close to tell if one is within that margin. Signs are counted likewise. A percentage is null where the mean size is within the margin. Agreement between methods doesn't show that they're right.", "quantities": [{"quantity": "the vertical ionisation energy, in eV", "methods_and_checks": ["Single points in PySCF, in a triple-zeta basis with diffuse functions (quadruple zeta for CCSD(T)), on ωB97X-D3(BJ) structures, with a shared spin–orbit shift and, unless the value is vertical, zero-point energy. A member may never have been made. The check that follows covers only the members that are marked as within it. On 24 measured vertical ionisation energies of transition metals' compounds (d⁰ and d¹⁰ halides and oxides, metallocenes and two carbonyls), ωB97M-V is off by a mean of 0.22 eV (2.3%), which passes the limit of 5% that was set beforehand, as do its trends."], "members": [{"member": "VCl", "note": "The lowest state of VCl⁺ at the neutral's structure differs from the neutral's by more than one electron's orbital, so a spectrum's first strong band may be another's.", "ωB97M-V": 7.48, "PBE0-D3(BJ)": 7.58, "r²SCAN-D4": 7.66, "B2GP-PLYP-D3(BJ)": 7.44, "CCSD(T)": 7.44}, {"member": "VOCl", "note": "In the reference determinant of B2GP-PLYP-D3(BJ), VOCl⁺ at the neutral's structure is a mixture of spins (⟨S²⟩ is 1.19, against 0.75 for a pure doublet), which makes B2GP-PLYP-D3(BJ) less sure. In B2GP-PLYP-D3(BJ), VOCl⁺ at the neutral's structure slid away from the electronic state that it started in.", "ωB97M-V": 9.5, "PBE0-D3(BJ)": 9.43, "r²SCAN-D4": 9.01, "B2GP-PLYP-D3(BJ)": 9.77, "CCSD(T)": 9.2}, {"member": "VO2Cl", "note": "The double hybrid lies 0.96 eV outside the other functionals' range for this value. Either side may be wrong, as where one determinant describes a species badly. In the reference determinant of CCSD(T), VO2Cl⁺ at the neutral's structure is a mixture of spins (⟨S²⟩ is 0.96, against 0.75 for a pure doublet), which makes CCSD(T) and B2GP-PLYP-D3(BJ) less sure.", "ωB97M-V": 11.7, "PBE0-D3(BJ)": 11.45, "r²SCAN-D4": 11.24, "B2GP-PLYP-D3(BJ)": 12.66, "CCSD(T)": 11.86}], "agreement": {"margin": 0.05, "all methods": {"on_each_member's_sign": {"agree": 3, "disagree": 0}, "on_each_pair's_order": {"agree": 3, "disagree": 0}}, "PBE0-D3(BJ) against ωB97M-V": {"on_each_member's_sign": {"agree": 3, "disagree": 0}, "on_each_pair's_order": {"agree": 3, "disagree": 0}, "mean_difference": -0.0733, "mean_absolute_difference_as_percent_of_the_mean_size": 1.5, "mean_absolute_difference_in_changes_between_members_as_percent_of_their_mean_size": 8.3}, "r²SCAN-D4 against ωB97M-V": {"on_each_member's_sign": {"agree": 3, "disagree": 0}, "on_each_pair's_order": {"agree": 3, "disagree": 0}, "mean_difference": -0.257, "mean_absolute_difference_as_percent_of_the_mean_size": 3.9, "mean_absolute_difference_in_changes_between_members_as_percent_of_their_mean_size": 15.9}, "B2GP-PLYP-D3(BJ) against ωB97M-V": {"on_each_member's_sign": {"agree": 3, "disagree": 0}, "on_each_pair's_order": {"agree": 3, "disagree": 0}, "mean_difference": 0.397, "mean_absolute_difference_as_percent_of_the_mean_size": 4.4, "mean_absolute_difference_in_changes_between_members_as_percent_of_their_mean_size": 23.7}, "CCSD(T) against ωB97M-V": {"on_each_member's_sign": {"agree": 3, "disagree": 0}, "on_each_pair's_order": {"agree": 3, "disagree": 0}, "mean_difference": -0.06, "mean_absolute_difference_as_percent_of_the_mean_size": 1.7, "mean_absolute_difference_in_changes_between_members_as_percent_of_their_mean_size": 10.9}}}, {"quantity": "the adiabatic ionisation energy, in eV", "methods_and_checks": ["Single points in PySCF, in a triple-zeta basis with diffuse functions (quadruple zeta for CCSD(T)), on ωB97X-D3(BJ) structures, with a shared spin–orbit shift and, unless the value is vertical, zero-point energy. A member may never have been made. Each ion has the lowest form that any start reached. Other isomers weren't searched for, and may lie lower. The check that follows covers only the members that are marked as within it. On 23 measured adiabatic ionisation energies of transition metals' compounds (small oxides, carbonyls, Cp compounds and three monofluorides), ωB97M-V is off by a mean of 0.22 eV (2.9%), which passes the limit of 5% that was set beforehand, as do its trends."], "members": [{"member": "VCl", "ωB97M-V": 7.39, "PBE0-D3(BJ)": 7.49, "r²SCAN-D4": 7.57, "B2GP-PLYP-D3(BJ)": 7.36, "CCSD(T)": 7.35}, {"member": "VOCl", "note": "In r²SCAN-D4, VOCl⁺ slid away from the electronic state that it started in.", "ωB97M-V": 8.91, "PBE0-D3(BJ)": 8.84, "r²SCAN-D4": 8.43, "B2GP-PLYP-D3(BJ)": 8.55, "CCSD(T)": 8.66}, {"member": "VO2Cl", "note": "The double hybrid lies 0.93 eV outside the other functionals' range for this value. Either side may be wrong, as where one determinant describes a species badly. In the reference determinant of CCSD(T), VO2Cl⁺ is a mixture of spins (⟨S²⟩ is 0.93, against 0.75 for a pure doublet), which makes CCSD(T) and B2GP-PLYP-D3(BJ) less sure.", "ωB97M-V": 11.2, "PBE0-D3(BJ)": 11.01, "r²SCAN-D4": 10.87, "B2GP-PLYP-D3(BJ)": 12.13, "CCSD(T)": 11.31}], "agreement": {"margin": 0.05, "all methods": {"on_each_member's_sign": {"agree": 3, "disagree": 0}, "on_each_pair's_order": {"agree": 3, "disagree": 0}}, "PBE0-D3(BJ) against ωB97M-V": {"on_each_member's_sign": {"agree": 3, "disagree": 0}, "on_each_pair's_order": {"agree": 3, "disagree": 0}, "mean_difference": -0.0533, "mean_absolute_difference_as_percent_of_the_mean_size": 1.3, "mean_absolute_difference_in_changes_between_members_as_percent_of_their_mean_size": 7.6}, "r²SCAN-D4 against ωB97M-V": {"on_each_member's_sign": {"agree": 3, "disagree": 0}, "on_each_pair's_order": {"agree": 3, "disagree": 0}, "mean_difference": -0.21, "mean_absolute_difference_as_percent_of_the_mean_size": 3.6, "mean_absolute_difference_in_changes_between_members_as_percent_of_their_mean_size": 17.3}, "B2GP-PLYP-D3(BJ) against ωB97M-V": {"on_each_member's_sign": {"agree": 3, "disagree": 0}, "on_each_pair's_order": {"agree": 3, "disagree": 0}, "mean_difference": 0.18, "mean_absolute_difference_as_percent_of_the_mean_size": 4.8, "mean_absolute_difference_in_changes_between_members_as_percent_of_their_mean_size": 33.9}, "CCSD(T) against ωB97M-V": {"on_each_member's_sign": {"agree": 3, "disagree": 0}, "on_each_pair's_order": {"agree": 3, "disagree": 0}, "mean_difference": -0.06, "mean_absolute_difference_as_percent_of_the_mean_size": 1.5, "mean_absolute_difference_in_changes_between_members_as_percent_of_their_mean_size": 9.4}}}, {"quantity": "the adiabatic electron affinity, in eV", "methods_and_checks": ["Single points in PySCF, in a triple-zeta basis with diffuse functions (quadruple zeta for CCSD(T)), on ωB97X-D3(BJ) structures, with a shared spin–orbit shift and, unless the value is vertical, zero-point energy. A member may never have been made. Each ion has the lowest form that any start reached. Other isomers weren't searched for, and may lie lower. The check that follows covers only the members that are marked as within it. On 36 measured adiabatic electron affinities of transition metals' compounds (mostly oxides and carbonyls, with only two halides), ωB97M-V is off by a mean of 0.20 eV (9.8%), which passes the limit of 12% that was set beforehand, as do its trends."], "members": [{"member": "VCl", "ωB97M-V": 1.17, "PBE0-D3(BJ)": 0.95, "r²SCAN-D4": 0.86, "B2GP-PLYP-D3(BJ)": 1.14, "CCSD(T)": 1.29}, {"member": "VOCl", "ωB97M-V": 1.7, "PBE0-D3(BJ)": 1.82, "r²SCAN-D4": 1.96, "B2GP-PLYP-D3(BJ)": 1.65, "CCSD(T)": 1.75}, {"member": "VO2Cl", "ωB97M-V": 3.2, "PBE0-D3(BJ)": 3.09, "r²SCAN-D4": 2.88, "B2GP-PLYP-D3(BJ)": 2.41, "CCSD(T)": 2.85}], "agreement": {"margin": 0.05, "all methods": {"on_each_member's_sign": {"agree": 3, "disagree": 0}, "on_each_pair's_order": {"agree": 3, "disagree": 0}}, "PBE0-D3(BJ) against ωB97M-V": {"on_each_member's_sign": {"agree": 3, "disagree": 0}, "on_each_pair's_order": {"agree": 3, "disagree": 0}, "mean_difference": -0.07, "mean_absolute_difference_as_percent_of_the_mean_size": 7.4, "mean_absolute_difference_in_changes_between_members_as_percent_of_their_mean_size": 16.7}, "r²SCAN-D4 against ωB97M-V": {"on_each_member's_sign": {"agree": 3, "disagree": 0}, "on_each_pair's_order": {"agree": 3, "disagree": 0}, "mean_difference": -0.123, "mean_absolute_difference_as_percent_of_the_mean_size": 14.7, "mean_absolute_difference_in_changes_between_members_as_percent_of_their_mean_size": 28.6}, "B2GP-PLYP-D3(BJ) against ωB97M-V": {"on_each_member's_sign": {"agree": 3, "disagree": 0}, "on_each_pair's_order": {"agree": 3, "disagree": 0}, "mean_difference": -0.29, "mean_absolute_difference_as_percent_of_the_mean_size": 14.3, "mean_absolute_difference_in_changes_between_members_as_percent_of_their_mean_size": 37.4}, "CCSD(T) against ωB97M-V": {"on_each_member's_sign": {"agree": 3, "disagree": 0}, "on_each_pair's_order": {"agree": 3, "disagree": 0}, "mean_difference": -0.06, "mean_absolute_difference_as_percent_of_the_mean_size": 8.6, "mean_absolute_difference_in_changes_between_members_as_percent_of_their_mean_size": 23.2}}}, {"quantity": "the peak of the total cross section for ionisation by electrons, in Å²", "methods_and_checks": ["The binary-encounter-Bethe (BEB) model, on PySCF's Hartree–Fock orbitals with its threshold moved to DFT's ionisation energy, or on G₀W₀'s levels from ωB97X-D3(BJ). Both have core potentials beyond Ne. On 1 measured peak cross section of a transition metal's compound, BEB on Hartree–Fock's levels is off by 0.30 Å² (2.0%), but that is too few to judge."], "members": [{"member": "VCl", "BEB on Hartree–Fock's levels": 8.49, "BEB on G₀W₀'s levels": 8.54}, {"member": "VOCl", "BEB on Hartree–Fock's levels": 8.04, "BEB on G₀W₀'s levels": 8.95}, {"member": "VO2Cl", "BEB on Hartree–Fock's levels": 8.36, "BEB on G₀W₀'s levels": 9.51}], "agreement": {"BEB on G₀W₀'s levels against BEB on Hartree–Fock's levels": {"on_each_member's_sign": {"agree": 3, "disagree": 0}, "on_each_pair's_order": {"agree": 1, "disagree": 2}, "mean_difference": 0.703, "mean_absolute_difference_as_percent_of_the_mean_size": 8.5, "mean_absolute_difference_in_changes_between_members_as_percent_of_their_mean_size": 244.4}}}, {"quantity": "the mean static electronic polarisability, in Å³", "methods_and_checks": ["ωB97M-V without its VV10 term, in PySCF, with all electrons in x2c-TZVPPall and diffuse functions. The polarisability is the electronic part alone, from the dipole in small static fields. The check that follows covers only the members that are marked as within it. On 16 measured polarisabilities (of hydrides, halides, three metallocenes and OsO4), ωB97M-V is off by a mean of 0.31 Å³ (3.6%), which passes the limit of 6% that was set beforehand, as do its trends."], "members": [{"member": "VCl", "ωB97M-V": 11.5}, {"member": "VOCl", "ωB97M-V": 6.85}, {"member": "VO2Cl", "ωB97M-V": 7.49}]}]}